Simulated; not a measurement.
{"material": "amorphous SiO₂/largely crystalline HfO₂ with an oxide layer of 50% Sc and 50% W", "family": "dipole layers between amorphous silica and largely crystalline hafnia", "design": {"dopant": "W", "codopant": "Sc", "share": 50}, "added_cations_1e14_per_cm2": {"Sc": 3.63, "W": 3.63}, "method": "Learned potentials made this structure. NEP89 quenched the two films, and PET-MAD relaxed them, and then, with every mass set to 25 u, melted the middle of the stack at 5000 K, held it at 3200 K for 4.5 ps, cooled it to 1400 K in 9 ps and then to 100 K, and relaxed it. r²SCAN at 500 eV (PAW, Γ point, dipole correction) then relaxed it for up to 12 steps, towards 0.12 eV/Å. Atoms tagged 0 stayed where the potentials put them, and those tagged 2 moved as one body. The undoped stacks' and crystalline oxides' values were calculated beforehand in the DFT code, with the same PAW files. A threshold shift is the vacuum step of a blank, which is the same stack with a layer of HfO₂, less this stack's.", "check_against_measurements": "This method missed its check: for six elements, differences between mean shifts were 0.32 V off, where 0.25 was allowed and predicting no change gives 0.44. That supports a large change's direction, and not its size. The other quantities are unchecked. Measured with Sc alone, in other stacks: −0.05 V for a whole film of its oxide, with fixed charge taken out (Adachi et al., ECS Transactions 11(4), 157, 2007). No measured shift was compared for W.", "limits": "There is no silicon channel, gate metal or fixed charge, and the layer was put at the interface by hand. The potentials have no explicit long-range electrostatics. PET-MAD's energies favour large dipoles more than r²SCAN's do, so it probably exaggerates differences between layers. The slab's free faces can set its gap. The melt's height is fixed by an assumed volume for each oxide, which the added thickness mostly repeats.", "note": "This is one small glass. Its step scatters from glass to glass by 0.6 to 1.2 V, depending on the layer, so only the mean of many is a prediction. A state's shares are as the DFT code divides it among the atoms, and another division would give other shares.", "zero_of_the_shifts": "The blank only adds HfO₂ to HfO₂, which should shift nothing, yet its vacuum step lies 0.26 ± 0.05 V from that of the stack with no layer, for an unknown cause. So the zero of these shifts is unsure by about that much, and those from the blank were mostly more negative than the measured ones. This layer's mean shift is negative from the blank and positive from the stack with no layer, so the calculation doesn't show which way it moves a threshold.", "threshold_shift_of_all_cells_V": {"mean": -0.121, "standard_error": 0.074, "cells": 128, "mean_from_the_stack_with_no_layer": 0.144}, "r2SCAN": {"vacuum_step_hafnia_less_silica_eV": -2.186, "slab_gap_eV": 2.889, "highest_filled_state_shares": {"O": 0.95, "Si": 0.01, "Hf": 0.02, "W": 0.01, "Sc": 0.02}, "lowest_empty_state_shares": {"O": 0.38, "Si": 0.0, "Hf": 0.06, "W": 0.54, "Sc": 0.01}, "threshold_shift_V": 0.357, "largest_force_left_eV_per_angstrom": 0.075, "dopants": {"Sc": {"effective_coordination_number": 4.87, "oxygen_bond_angstrom": 2.091, "share_of_its_oxygens_on_Si": 0.25, "share_of_its_oxygens_on_Hf": 0.65}, "W": {"effective_coordination_number": 4.56, "oxygen_bond_angstrom": 1.845, "share_of_its_oxygens_on_Si": 0.25, "share_of_its_oxygens_on_Hf": 0.5}}, "Si_O_Si_bridges": 43, "oxygens_on_one_Si": 10, "O_O_bonds": 0}, "structure_from_the_learned_potentials": {"cell_angstrom": [10.5, 10.5, 30.0], "elements": "O O Si O O Si O O O O Si Si O Si O O Si Si Si O Si O O O Si Si O O O O Si Si O O O O Si O O O O O Si O Si Si O Si O O O O Si O O O O O O O O Si O Si Si Si O O Si O O O O O Hf O O O O O O Hf Hf Hf Hf O Hf Hf O O O O O O O Hf O Hf O O O O O O Hf O Hf Hf O O Hf O Hf O O O O O Hf Hf Hf O O Hf O O O Hf O O O Hf Hf O O Hf O O O O Hf Hf O O W O O O O O Sc O O O O O W O O Sc O W W O O Sc Sc O O O", "tags": "10011100110111100111001010010100011010000001010000110001011001111111010121122121211112211111222221211221122211222122111111112222111221221211222211111111111111111111111111", "positions_angstrom": [[1.728, 5.539, 12.027], [4.109, 6.675, 7.558], [1.584, 4.051, 8.081], [9.636, 9.535, 11.943], [8.22, 3.747, 9.647], [1.794, 4.149, 11.244], [2.352, 7.379, 5.805], [8.678, 5.124, 7.698], [4.515, 1.458, 10.339], [9.118, 1.422, 11.161], [1.629, 8.667, 6.525], [7.744, 4.3, 13.936], [3.364, 7.698, 12.296], [1.222, 9.406, 9.459], [1.662, 2.751, 15.081], [1.655, 8.47, 8.152], [7.398, 9.168, 8.614], [4.594, 8.619, 11.757], [9.191, 10.377, 10.643], [8.707, 5.131, 14.966], [3.836, 0.393, 6.383], [2.869, 3.189, 7.613], [5.914, 7.682, 11.969], [0.127, 3.354, 7.917], [7.081, 6.598, 12.378], [7.943, 5.652, 6.334], [7.91, 9.407, 5.514], [1.244, 8.541, 10.826], [6.96, 10.434, 7.694], [4.384, 9.31, 10.254], [5.672, 6.67, 7.978], [6.789, 10.482, 6.073], [5.194, 10.15, 5.833], [2.233, 0.149, 9.679], [3.276, 0.853, 14.478], [5.534, 3.272, 6.739], [0.646, 9.025, 12.272], [0.074, 8.82, 6.037], [6.182, 8.06, 8.674], [6.534, 6.389, 6.646], [7.602, 4.289, 5.462], [2.514, 9.981, 6.131], [3.943, 3.288, 6.384], [4.687, 1.87, 16.977], [9.007, 8.393, 6.24], [4.696, 0.688, 13.644], [3.984, 0.674, 7.988], [2.973, 6.073, 6.552], [8.116, 2.613, 7.365], [3.692, 1.853, 5.629], [0.538, 3.187, 11.68], [1.703, 4.37, 9.652], [9.042, 3.619, 8.213], [3.614, 4.779, 5.73], [7.008, 1.477, 5.429], [7.475, 5.868, 10.968], [8.846, 6.849, 5.687], [3.208, 3.401, 11.532], [8.584, 3.492, 12.792], [8.65, 8.45, 7.838], [5.913, 5.393, 8.946], [3.842, 0.228, 9.565], [10.264, 10.155, 9.421], [9.725, 2.46, 12.273], [4.651, 2.697, 11.367], [6.883, 4.655, 10.075], [0.627, 7.824, 13.324], [5.849, 3.668, 10.864], [7.038, 2.917, 6.199], [7.79, 9.776, 10.062], [1.665, 5.462, 7.303], [3.668, 5.375, 13.905], [0.472, 5.948, 24.565], [6.245, 5.599, 17.775], [2.551, 4.251, 20.437], [8.112, 7.689, 22.556], [5.392, 0.694, 22.751], [7.158, 3.252, 15.045], [8.157, 2.437, 24.51], [1.621, 9.498, 20.507], [0.467, 2.448, 24.57], [5.138, 9.559, 19.081], [2.609, 7.787, 20.382], [0.107, 6.191, 18.9], [1.167, 4.516, 16.16], [0.465, 9.451, 24.571], [6.864, 4.188, 24.138], [8.191, 7.762, 20.48], [6.801, 8.932, 17.678], [6.816, 9.166, 20.299], [7.005, 2.864, 17.739], [6.762, 6.228, 20.34], [8.112, 4.186, 22.552], [8.156, 9.434, 24.516], [5.391, 4.194, 22.748], [1.614, 7.699, 24.142], [0.142, 0.696, 22.754], [2.37, 0.839, 20.425], [2.862, 7.705, 22.555], [3.911, 2.512, 20.811], [9.274, 9.433, 21.005], [8.112, 0.686, 22.558], [5.391, 7.697, 22.75], [8.932, 2.388, 20.556], [5.176, 2.456, 18.916], [0.14, 7.698, 22.755], [4.276, 2.444, 23.037], [6.863, 7.689, 24.141], [4.649, 9.91, 12.707], [1.658, 7.495, 18.502], [1.612, 0.698, 24.145], [8.161, 5.933, 24.511], [9.528, 2.443, 23.039], [6.147, 3.925, 20.015], [5.715, 2.442, 24.565], [2.908, 9.45, 24.515], [3.863, 0.732, 19.034], [6.313, 0.868, 19.448], [8.009, 4.343, 20.485], [6.551, 1.726, 16.096], [0.041, 2.601, 18.849], [10.064, 3.058, 16.924], [1.478, 6.037, 20.574], [8.052, 0.431, 20.404], [2.863, 4.197, 22.552], [2.913, 5.949, 24.506], [2.91, 2.452, 24.514], [9.53, 5.943, 23.039], [5.801, 0.49, 14.762], [4.428, 7.348, 18.892], [4.04, 5.849, 20.914], [9.526, 9.446, 23.042], [6.861, 0.689, 24.142], [8.063, 0.35, 16.294], [5.719, 5.942, 24.562], [4.28, 5.945, 23.033], [4.007, 4.324, 18.868], [0.142, 4.193, 22.754], [1.468, 1.244, 18.451], [4.156, 9.262, 20.806], [1.617, 4.196, 24.14], [4.275, 9.446, 23.04], [5.714, 9.442, 24.568], [2.862, 0.703, 22.558], [5.305, 5.68, 19.245], [2.72, 5.462, 16.764], [9.089, 4.482, 18.861], [10.242, 1.632, 13.61], [3.835, 9.36, 17.393], [10.241, 5.771, 16.956], [9.71, 6.932, 14.552], [9.091, 0.108, 18.656], [2.719, 7.631, 15.034], [9.259, 8.411, 16.077], [8.318, 7.22, 13.186], [9.307, 5.981, 20.888], [8.468, 9.419, 17.314], [1.205, 4.242, 18.743], [6.627, 5.282, 13.298], [8.451, 4.27, 16.889], [1.252, 2.548, 20.668], [1.374, 1.078, 14.385], [2.487, 6.538, 13.544], [0.946, 5.646, 14.538], [1.45, 10.308, 12.931], [3.025, 7.392, 16.982], [2.998, 0.608, 17.096], [5.012, 2.047, 12.814], [1.102, 0.166, 15.843], [9.176, 7.751, 18.732]]}, "structure_after_r2SCAN": {"cell_angstrom": [10.5, 10.5, 30.0], "elements": "O O Si O O Si O O O O Si Si O Si O O Si Si Si O Si O O O Si Si O O O O Si Si O O O O Si O O O O O Si O Si Si O Si O O O O Si O O O O O O O O Si O Si Si Si O O Si O O O O O Hf O O O O O O Hf Hf Hf Hf O Hf Hf O O O O O O O Hf O Hf O O O O O O Hf O Hf Hf O O Hf O Hf O O O O O Hf Hf Hf O O Hf O O O Hf O O O Hf Hf O O Hf O O O O Hf Hf O O W O O O O O Sc O O O O O W O O Sc O W W O O Sc Sc O O O", "tags": "10011100110111100111001010010100011010000001010000110001011001111111010121122121211112211111222221211221122211222122111111112222111221221211222211111111111111111111111111", "positions_angstrom": [[1.759, 5.583, 11.927], [4.109, 6.675, 7.558], [1.584, 4.051, 8.081], [9.713, 9.58, 11.917], [8.218, 3.738, 9.641], [1.84, 4.156, 11.212], [2.352, 7.379, 5.805], [8.678, 5.124, 7.698], [4.542, 1.492, 10.328], [9.163, 1.439, 11.077], [1.629, 8.667, 6.525], [7.847, 4.342, 13.797], [3.489, 7.663, 12.096], [1.255, 9.423, 9.43], [1.867, 2.773, 14.77], [1.655, 8.47, 8.152], [7.398, 9.168, 8.614], [4.704, 8.644, 11.656], [9.232, 10.382, 10.6], [8.88, 5.092, 14.812], [3.836, 0.393, 6.383], [2.869, 3.189, 7.613], [6.058, 7.779, 11.93], [0.127, 3.354, 7.917], [7.2, 6.656, 12.292], [7.943, 5.652, 6.334], [7.91, 9.407, 5.514], [1.287, 8.538, 10.777], [6.96, 10.434, 7.694], [4.482, 9.351, 10.178], [5.672, 6.67, 7.978], [6.789, 10.482, 6.073], [5.194, 10.15, 5.833], [2.268, 0.156, 9.697], [3.358, 0.699, 14.561], [5.534, 3.272, 6.739], [0.725, 9.062, 12.206], [0.074, 8.82, 6.037], [6.182, 8.06, 8.674], [6.534, 6.389, 6.646], [7.602, 4.289, 5.462], [2.514, 9.981, 6.131], [3.943, 3.288, 6.384], [4.93, 1.809, 16.775], [9.007, 8.393, 6.24], [4.728, 0.634, 13.627], [3.984, 0.674, 7.988], [2.973, 6.073, 6.552], [8.116, 2.613, 7.365], [3.692, 1.853, 5.629], [0.611, 3.178, 11.666], [1.725, 4.372, 9.636], [9.042, 3.619, 8.213], [3.614, 4.779, 5.73], [7.008, 1.477, 5.429], [7.524, 5.894, 10.892], [8.846, 6.849, 5.687], [3.248, 3.428, 11.52], [8.637, 3.532, 12.63], [8.65, 8.45, 7.838], [5.913, 5.393, 8.946], [3.875, 0.259, 9.555], [10.297, 10.164, 9.381], [9.768, 2.464, 12.185], [4.68, 2.708, 11.38], [6.893, 4.657, 10.061], [0.782, 7.88, 13.266], [5.884, 3.685, 10.911], [7.038, 2.917, 6.199], [7.823, 9.771, 10.058], [1.665, 5.462, 7.303], [3.851, 5.378, 13.669], [0.747, 5.816, 24.31], [6.546, 5.424, 17.526], [2.821, 4.133, 20.172], [8.387, 7.558, 22.302], [5.667, 0.562, 22.497], [7.273, 3.253, 14.864], [8.432, 2.306, 24.256], [1.923, 9.378, 20.265], [0.742, 2.316, 24.316], [5.433, 9.453, 18.84], [2.898, 7.663, 20.129], [0.37, 6.097, 18.674], [1.445, 4.463, 15.966], [0.74, 9.319, 24.317], [7.14, 4.057, 23.883], [8.471, 7.644, 20.224], [7.083, 8.857, 17.433], [7.108, 9.048, 20.056], [7.296, 2.71, 17.538], [7.055, 6.102, 20.061], [8.387, 4.055, 22.298], [8.432, 9.302, 24.262], [5.666, 4.062, 22.493], [1.889, 7.568, 23.888], [0.417, 0.564, 22.5], [2.652, 0.724, 20.162], [3.137, 7.573, 22.301], [4.188, 2.381, 20.567], [9.553, 9.31, 20.755], [8.387, 0.554, 22.304], [5.666, 7.565, 22.495], [9.218, 2.264, 20.332], [5.453, 2.327, 18.699], [0.415, 7.567, 22.501], [4.551, 2.313, 22.783], [7.138, 7.558, 23.886], [4.627, 9.908, 12.633], [1.943, 7.375, 18.281], [1.887, 0.567, 23.891], [8.436, 5.802, 24.257], [9.803, 2.311, 22.785], [6.415, 3.802, 19.797], [5.99, 2.31, 24.31], [3.183, 9.318, 24.261], [4.151, 0.603, 18.794], [6.592, 0.747, 19.234], [8.282, 4.217, 20.24], [6.764, 1.677, 15.861], [0.319, 2.491, 18.594], [10.321, 2.953, 16.69], [1.762, 5.902, 20.342], [8.339, 0.311, 20.161], [3.138, 4.065, 22.297], [3.188, 5.817, 24.252], [3.185, 2.32, 24.259], [9.805, 5.811, 22.784], [5.934, 0.39, 14.632], [4.727, 7.207, 18.64], [4.333, 5.72, 20.661], [9.801, 9.314, 22.788], [7.136, 0.557, 23.888], [8.297, 0.297, 16.022], [5.994, 5.811, 24.307], [4.555, 5.814, 22.779], [4.294, 4.203, 18.61], [0.417, 4.062, 22.499], [1.768, 1.148, 18.214], [4.454, 9.114, 20.558], [1.892, 4.064, 23.886], [4.55, 9.314, 22.786], [5.99, 9.31, 24.314], [3.138, 0.571, 22.304], [5.588, 5.551, 18.983], [3.017, 5.388, 16.521], [9.38, 4.348, 18.64], [10.247, 1.632, 13.544], [4.135, 9.245, 17.162], [10.483, 5.668, 16.756], [9.902, 6.879, 14.394], [9.379, 0.035, 18.407], [2.918, 7.646, 14.841], [9.553, 8.361, 15.871], [8.488, 7.223, 13.052], [9.585, 5.857, 20.647], [8.73, 9.397, 17.047], [1.505, 4.124, 18.457], [6.732, 5.366, 13.243], [8.701, 4.168, 16.683], [1.532, 2.446, 20.422], [1.406, 1.089, 14.256], [2.648, 6.534, 13.368], [1.146, 5.643, 14.402], [1.559, 10.374, 12.799], [3.311, 7.309, 16.737], [3.282, 0.489, 16.823], [4.972, 2.032, 12.835], [1.066, 0.23, 15.715], [9.457, 7.631, 18.503]]}, "run_times": ["melt and quench of 2 cells with the learned potential PET-MAD, 64 runs (170 atoms): 4,254 to 5,451 s each on 4 vCPUs (AMD EPYC).", "r²SCAN relaxation, 128 runs (170 atoms): 150 to 1,060 s each on 16 vCPUs (AMD EPYC, Intel Xeon).", "HSE06 single point, 4 runs (170 atoms): 448 to 1,343 s each on 16 vCPUs (AMD EPYC, Intel Xeon)."]}